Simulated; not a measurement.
{"formula": "YMgPt2Ga4", "space_group": "Amm2", "property": "optical response and colour of a metal", "method": {"name": "r²SCAN", "program": "dft", "known_error": "In our tests on 21 metals, its reflectance near 633 nm missed the measured one by 4 percentage points in the median, but by 19 to 28 in copper, TiN and AuAl₂, and in an earlier test by 38 in VN."}, "notes": ["The spectrum is that of independent particles, without local fields or spin–orbit coupling. The free electrons' damping isn't calculated, but taken as 0.1 eV. The transitions between bands are smeared by 0.1 eV, and their lifetimes, which would smooth peaks and dips, are left out.", "A reflectance is a flat surface's at normal incidence, and the colour is that of its mirror reflection in daylight. They and ε are means over polarisations. The film is free-standing and has that mean ε, and the sunlight is AM1.5G. The sphere is far smaller than the wavelength, and a value for a range is a mean over photon energy.", "The lowest plasmon is taken as the first energy at which ε₁ rises through zero with an ε₂ under 2, or under 5 if that zero is sharp. The strongest peak of energy loss can lie far higher. Over 8 eV ε₁ often grazes zero, so the plasmon can be many eV wide, and another zero could have counted. Its energy hasn't been tested against measurement."], "structure": {"cell": {"a": 6.834, "b": 4.225, "c": 9.827}, "sites": [["Y", "2a", 0, 0, 0], ["Mg", "2b", 0.5, 0, 0.1557], ["Pt", "2a", 0, 0, 0.2864], ["Pt", "2b", 0.5, 0, 0.872], ["Ga", "4c", 0.2046, 0, 0.7094], ["Ga", "4c", 0.306, 0, 0.4412]], "relaxed_in": "r²SCAN", "starting_structure": "a calculated one from the Open Quantum Materials Database"}, "values": {"unscreened_plasma_energy_of_free_electrons_eV": 4.92, "least_unscreened_plasma_energy_over_polarisations_eV": 4.41, "polarisation_of_plasmon_and_onset": "along b", "lowest_plasmon_eV": 14.67, "interband_onset_eV": null, "reflectance_percent": {"450 nm": 49, "550 nm": 55, "633 nm": 54, "650 nm": 54}, "permittivity_at_633_nm": {"ε1": -0.48, "ε2": 20}, "interband_ε2": {"0.5 eV": 56, "0.75 eV": 41, "1 eV": 36, "1.25 eV": 28, "1.5 eV": 22, "2 eV": 20, "3 eV": 13, "5 eV": 7.6}, "plasmonic_quality_−ε1/ε2_at_633_nm": 0.02, "colour_CIELAB": {"L*": 79, "a*": -2, "b*": 5, "C*": 5}, "sunlight_absorbed_by_an_opaque_piece_percent": 39, "daylight_through_a_10_nm_film_percent": 24, "width_of_hyperbolic_range_eV": 0.0, "absorption_of_a_small_sphere_in_water_um2_per_um3": {"400 to 700 nm": 17, "700 to 1350 nm": 5.4}, "mean_interband_ε2_from_800_to_2500_nm": 35}, "ground_state": {"method": "r²SCAN", "program": "dft", "energy_above_hull_meV_per_atom": 15, "magnetic_order": "none"}, "notes_on_the_results": {"notes": ["The free electrons' plasma energy is 4.92 eV (4.4 along a, 5.6 along b and 4.6 along c). The plasmon is given for light polarised along b, where the crystal conducts best. That polarisation's ε₁ first rises through zero at 2.68 eV, but with an ε₂ of 12 that is too damped to count as a plasmon. The lowest zero that is sharp, or has little loss, is the plasmon at 14.67 eV.", "For light polarised along b, the ε₂ of the transitions between bands is already over 1 at 0.3 eV, the lowest energy that is looked at, so no onset is given. A clear window, in which it stays under 1 just above the plasmon, is looked for only where the plasmon lies under 5 eV.", "At 633 nm, by axis, ε is −0.90 + 22i along a, −2.6 + 13i along b and 2.1 + 23i along c. Depending on the polarisation, it reflects 56% along a, 51% along b and 55% along c, a contrast of 5 points.", "The absorption of a small sphere of it in water has no strong, clear peak between 0.5 and 5 eV, but rises to 70 μm² per μm³ by 5 eV. The sphere's plasmon needs ε₁ near −3.5 and a small ε₂.", "From 1.24 eV to 2.19 eV, ε₁ is negative for one polarisation and positive for another, and that is the widest of several such stretches. But to count as hyperbolic it has to be larger in size than ε₂ in both, and no such range is 0.05 eV wide. Within that stretch it comes nearest at 1.57 eV, where ε is −9.4 + 21i along a, −14 + 19i along b and 3.9 + 24i along c."]}, "run_times": {"this_property": ["r²SCAN single point with independent-particle optics (8 atoms, 480 k-points, 240-point k-mesh for the optics, 114 bands, k·p interpolation between the k-points): 1.7 min on 4 vCPUs (AMD EPYC)."]}}